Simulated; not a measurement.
{"fragment": "cyclo[CHCHCHCHCHCHCHCH]", "formula": "C8H8", "face": "Cu(111)", "about": "Part of a network of reactions for the thermal atomic layer deposition of Cu on itself. The slab was cut from the crystal at rev-vdW-DF2's lattice (a = 3.608 Å), and is 6.2 Å thick, with its lowest 50% of atoms held. In rev-vdW-DF2's tests of this slab with Cl, CO and an adatom, a finer k-mesh than the energies' moved an energy of adsorption by up to 0.02 eV (1.4%), a wider cell (where the site was the same) by 0.03 eV (2.2%), and more held layers by 0.04 eV (3.0%), where the percentages are of those energies' mean size.", "method": "Plane-wave PAW DFT. rev-vdW-DF2 made the structures and vibrations, from starts that learned potentials proposed, and r²SCAN+rVV10, optB88-vdW and RPBE are single points on those structures. optB88-vdW is close kin to rev-vdW-DF2, so their agreement shows little, and RPBE has no dispersion, so it binds large fragments too weakly. A star marks what is adsorbed. Each fragment is alone in its cell on a clean face, where a film that grows is crowded and rough. Energies are electronic, with no zero-point energy unless they say so. The slab is Cu64, with its lowest 32 atoms held, in a cell of 0.90 nm² by 22.5 Å, with a dipole correction. Its k-mesh is 2×2 shifted for structures and 4×4 shifted for energies, which are extrapolated from a Gaussian smearing of 0.2 eV. Each energy had a search for lower electronic states. rev-vdW-DF2's also tested for a magnet, and the other methods have spin only where it found one. Free molecules and solids were relaxed in rev-vdW-DF2 too, in cells and meshes of their own, and each method has one cutoff for them and the slab. Atoms count as bonded within 1.22 times the sum of their covalent radii plus 0.1 Å, and hollows of different stacking aren't told apart. Wavenumbers are with the slab held still, so by the reduced mass the stretch of a bond to one of its atoms is too low, by up to about half where that atom is much the lighter.", "search": "The learned potential PET-MAD relaxed 112 starts, which were made by docking it at random sites. It then tried 96 changes to the lowest. Another learned potential relaxed 144 more starts. DFT relaxed 1 of the proposed structures.", "known_errors": ["Against 9 binding energies of H, O and small molecules on Ru, Rh and Ir, derived from measurements, the mean absolute error was 0.33 eV (29% of the mean size) in rev-vdW-DF2, 0.49 (43%) in r²SCAN+rVV10, 0.33 (29%) in optB88-vdW and 0.29 (25%) in RPBE. In rev-vdW-DF2, all of them were too strong. RPBE's error is mostly that of NH₃ and two alkanes, which it binds too weakly or not at all. In rev-vdW-DF2, 7 differences between them of over 0.2 eV (0.61 on average) were 25% off, and 100% had the right sign. So rev-vdW-DF2 missed our pass mark (0.2 eV and 25%, with differences under 50% off and 85% right in sign). Trends between faces are barely tested. No measured case had a halogen, a precursor or a large ligand, or was on Mo or a compound.", "A random 75 early fragments were searched again, about three times as hard and from another seed. In rev-vdW-DF2 that found a state over 0.1 eV lower (3% of a mean formation energy) in 6 of them, by at most 0.8 eV. The larger ones among them had had about 50 to 65 starts on PET-MAD, where later ones have 112."], "first_starts_that_became_something_else_on_PET-MAD": {"[CH]1[CH][CH]2[CH][CH][CH][CH]2[CH]1*": 7, "[CH]1[CH][CH][CH]2[CH][CH][CH]2[CH]1*": 3, "[CH]1[CH][C]2[CH][CH][CH][CH]2[CH]1* + H*": 1}, "adsorption_energy_eV": {"reaction": "cyclo[CHCHCHCHCHCHCHCH](g) → cyclo[CHCHCHCHCHCHCHCH]*", "rev-vdW-DF2": -1.81, "r²SCAN+rVV10": -2.54, "optB88-vdW": -1.72, "RPBE": 0.15, "range": "2.69 eV, 173% of their mean size (0.82 eV without RPBE)", "signs": "differ, but only by RPBE's"}, "formation_energy_eV": {"reaction": "8 CH4(g) → cyclo[CHCHCHCHCHCHCHCH]* + 12 H2(g)", "rev-vdW-DF2": 8.76, "r²SCAN+rVV10": 9.36, "optB88-vdW": 8.72, "RPBE": 11.65, "range": "2.93 eV, 30% of their mean size (0.64 eV without RPBE)", "signs": "agree"}, "desorption": {"about": "Whole, by detailed balance with an ideal gas, assuming that every collision sticks with no barrier, on 15 sites a nm². It may react sooner. The adsorbate's atoms vibrate harmonically on a rigid slab, with imaginary modes and those under 50 cm⁻¹ raised to that, which understates the entropy of what is loosely bound.", "°C": [200, 300, 400], "rev-vdW-DF2_zero_point_change_on_adsorbing_eV": 0.01, "free_energy_of_adsorption_at_10_Pa_eV": {"rev-vdW-DF2": [-0.47, -0.2, 0.07], "r²SCAN+rVV10": [-1.2, -0.93, -0.66], "optB88-vdW": [-0.38, -0.11, 0.16]}, "log10_rate_constant_per_s": {"rev-vdW-DF2": [-1.1, 2.1, 4.3], "r²SCAN+rVV10": [-8.9, -4.3, -1.1], "optB88-vdW": [-0.2, 2.9, 5.0], "range": [8.7, 7.2, 6.1]}, "unbound_at_this_structure_or_too_weakly_bound_for_a_rate_in": ["RPBE"]}, "in_rev-vdW-DF2": {"bonded": "C to 1 Cu (×7)", "bonds_to_the_slab_Å": {"C1–Cu(s)": [2.31], "C3–Cu(s)": [2.3], "C5–Cu(s)": [2.35], "C7–Cu(s)": [2.28], "C11–Cu(s)": [2.24], "C13–Cu(s)": [2.33], "C15–Cu(s)": [2.24]}, "own_bonds_Å": {"C1–C3": 1.43, "C3–C5": 1.42, "C5–C7": 1.43, "C7–C9": 1.42, "C9–C11": 1.43, "C11–C13": 1.41, "C1–C15": 1.41, "C13–C15": 1.44}, "bader_charge_e": -0.53, "bader_charges_e": {"C1": -0.09, "C3": -0.1, "C5": -0.1, "C7": -0.11, "C9": -0.09, "C11": -0.09, "C13": -0.09, "C15": -0.1}, "work_function_eV": {"clean": 5.02, "with_it": 4.16}, "d_band_centre_of_the_bonded_atoms_when_clean_eV": -2.44, "largest_move_of_a_slab_atom_Å": 0.14, "wavenumbers_cm-1": "39 64 72 172 177 190 239 262 309 312 453 478 562 693 712 714 719 738 766 811 823 853 872 881 896 905 954 1136 1152 1276 1288 1303 1367 1407 1417 1421 1456 1458 1467 1483 2966 2979 3003 3009 3016 3024 3033 3041", "structure_Å": "C1 0.00 0.00 2.28; H2 -0.85 -0.67 2.46; C3 1.25 -0.69 2.24; H4 1.15 -1.76 2.47; C5 2.59 -0.25 2.17; H6 3.30 -1.09 2.27; C7 3.27 1.00 2.17; H8 4.36 0.87 2.26; C9 2.90 2.37 2.24; H10 3.76 3.03 2.44; C11 1.65 3.05 2.31; H12 1.76 4.12 2.51; C13 0.30 2.62 2.29; H14 -0.40 3.45 2.46; C15 -0.38 1.36 2.27; H16 -1.46 1.49 2.43; Cu(s) -0.21 0.76 0.11; Cu(s) 1.14 -1.45 0.07; Cu(s) 2.54 0.71 0.03; Cu(s) 1.11 3.02 0.13"}, "run_times": ["a search for a fragment's poses with the learned potential PET-MAD (80 atoms): 662 s on 16 vCPUs (AMD EPYC).", "relaxations with a learned potential, and not DFT (80 atoms): 34 s on one shared H100.", "rev-vdW-DF2 relaxation of a slab, 2 runs (64 to 80 atoms): 33 to 121 s each on 16 vCPUs (AMD EPYC, Intel Xeon).", "rev-vdW-DF2 single point on a slab, with a search for lower electronic states, 3 runs (64 to 80 atoms): 61 to 568 s each on 16 vCPUs (AMD EPYC, Intel Xeon).", "r²SCAN+rVV10 single point on a slab, with a search for lower electronic states, 2 runs (64 to 80 atoms): 156 to 341 s each on 16 vCPUs (AMD EPYC, Intel Xeon).", "optB88-vdW single point on a slab, with a search for lower electronic states, 2 runs (64 to 80 atoms): 51 to 201 s each on 16 vCPUs (AMD EPYC, Intel Xeon).", "RPBE single point on a slab, with a search for lower electronic states, 2 runs (64 to 80 atoms): 41 to 42 s each on 16 vCPUs (AMD EPYC).", "rev-vdW-DF2 force constants of an adsorbate by finite differences in the DFT code, 3 runs (80 atoms): 603 to 1,530 s each on 16 vCPUs (AMD EPYC, Intel Xeon)."]}